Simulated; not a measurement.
{"formula": "RbFeNbTe3", "space_group": "P2_1/m", "property": "band gap", "method": {"name": "HSE06, without phonons or spin–orbit coupling", "program": "dft", "known_error": "In our tests on 44 magnetic insulators of 3d metals, HSE06 missed the measured gap, mostly an edge of absorption, by 0.7 eV on average, and was usually too wide."}, "notes": ["The least direct gap is taken within one spin.", "Spin–orbit coupling, which is left out, may narrow or close this gap.", "In our tests on 257 tellurides, it took 0.2 eV off the gap in the median, and up to 0.6.", "HSE06's band edges were sought on its k-mesh, at points where the ground state's bands lie at or near their edges, and where its own levels pointed to a narrower gap. So a place that symmetry doesn't fix is usually taken from those bands, and is only rough.", "HSE06 can open a false gap in a magnetic chalcogenide, pnictide or intermetallic compound of V, Cr, Fe, Co or Ni that is really a metal, or make a real gap far too wide: in one of our tests three times the measured one.", "HSE06 with spin–orbit coupling isn't set up here for magnets.", "Coordinates of k are in the reciprocal axes of the conventional cell.", "The remaining notes are on the crystal's structure and ground state.", "r²SCAN+rVV10 can give a metal moments that are too large, or that the real one lacks, and can choose the wrong order.", "r²SCAN puts the magnetic metals Cr, Fe and Co too low in energy beside many of their compounds, so this crystal's energy above the hull may be too high."], "caution": "The crystal's structure or ground state is in some doubt; see the notes after the results.", "structure": {"cell": {"a": 9.386, "b": 3.921, "c": 10.38, "beta": 114.39}, "sites": [["Rb", "2e", -0.0013, 0.25, 0.2307], ["Fe", "2e", 0.4817, 0.25, 0.9005], ["Nb", "2e", 0.5291, 0.25, 0.3137], ["Te", "2e", 0.2451, 0.25, 0.6508], ["Te", "2e", 0.303, 0.25, 0.0424], ["Te", "2e", 0.6578, 0.25, 0.6229]], "relaxed_in": "r²SCAN+rVV10", "starting_structure": "a calculated one from the Open Quantum Materials Database"}, "values": {"band_gap_eV": 0.32, "gap_type": "indirect, but nearly direct", "valence_top_at": "Γ", "conduction_bottom_at": "near k = (0.08, 0, −0.36)", "least_direct_gap_eV": 0.35, "least_direct_gap_at": "near k = (0.05, 0, −0.26)", "band_gap_with_spin_orbit_eV": null}, "ground_state": {"method": "r²SCAN+rVV10", "program": "dft", "energy_above_hull_meV_per_atom": 26, "band_gap_eV": 0.0, "band_gap_with_spin_orbit_eV": 0.0, "magnetic_order": "ferrimagnetic", "kind_of_order_is_decided_in_this_method": false}, "notes_on_the_results": {"notes": ["At their nearest, the two edges' k-points lie 0.22 Å⁻¹ apart.", "Both edges belong to the majority spin.", "The remaining notes are on the crystal's structure and ground state.", "The magnetic order is undecided, since the lowest states are too close to rank with confidence.", "The ground state's bands, in r²SCAN+rVV10, touch or overlap only slightly, and that functional can close a real gap."]}, "run_times": {"this_property": ["HSE06 single point with band energies, 4 runs (12 atoms, 48 k-points, spin-polarised): from 2.4 min (bands at 11 k-points) to 3.5 min (bands at 9 k-points) on 16 vCPUs (Intel Xeon), summing to 12 min.", "HSE06 single point with band energies (12 atoms, 48 k-points, bands at 9 k-points, spin-polarised): 2.2 min on 32 vCPUs (Intel Xeon).", "PBEsol+U single point, 4 runs (12 atoms, 12 k-points, spin-polarised): 12 to 30 s each on 4 vCPUs (Intel Xeon), summing to 83 s.", "PBEsol+U search for the lowest filling of the orbitals (12 atoms, 12 k-points, spin-polarised, light settings): 4.6 min on 4 vCPUs (Intel Xeon).", "Together these used 4.7 vCPU-hours."]}}